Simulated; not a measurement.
{"formula": "Sc2HfIr3", "space_group": "Cmmm", "property": "optical response and colour of a metal", "method": {"name": "r²SCAN", "program": "dft", "known_error": "In our tests on 21 metals, its reflectance near 633 nm missed the measured one by 4 percentage points in the median, but by 19 to 28 in copper, TiN and AuAl₂, and in an earlier test by 38 in VN."}, "notes": ["The spectrum is that of independent particles, without local fields or spin–orbit coupling. The free electrons' damping isn't calculated, but taken as 0.1 eV. The transitions between bands are smeared by 0.1 eV, and their lifetimes, which would smooth peaks and dips, are left out.", "A reflectance is a flat surface's at normal incidence, and the colour is that of its mirror reflection in daylight. They and ε are means over polarisations. The film is free-standing and has that mean ε, and the sunlight is AM1.5G. The sphere is far smaller than the wavelength, and a value for a range is a mean over photon energy. The dip is the lowest clear local minimum from 390 to 750 nm, and its place is only rough.", "The lowest plasmon is taken as the first energy at which ε₁ rises through zero with an ε₂ under 2, or under 5 if that zero is sharp. The strongest peak of energy loss can lie far higher. Over 8 eV ε₁ often grazes zero, so the plasmon can be many eV wide, and another zero could have counted. Its energy hasn't been tested against measurement."], "values": {"unscreened_plasma_energy_of_free_electrons_eV": 5.17, "least_unscreened_plasma_energy_over_polarisations_eV": 3.09, "polarisation_of_plasmon_and_onset": "along c", "lowest_plasmon_eV": 13.44, "interband_onset_eV": null, "reflectance_percent": {"450 nm": 40, "550 nm": 44, "633 nm": 58, "650 nm": 60}, "permittivity_at_633_nm": {"ε1": -3.8, "ε2": 15}, "dip_in_reflectance": {"wavelength_nm": 490, "reflectance_percent": 39}, "interband_ε2": {"0.5 eV": 33, "0.75 eV": 32, "1 eV": 26, "1.25 eV": 28, "1.5 eV": 29, "2 eV": 14, "3 eV": 12, "5 eV": 17}, "plasmonic_quality_−ε1/ε2_at_633_nm": 0.25, "colour_CIELAB": {"L*": 74, "a*": 8, "b*": 7, "C*": 11}, "sunlight_absorbed_by_an_opaque_piece_percent": 41, "daylight_through_a_10_nm_film_percent": 34, "width_of_hyperbolic_range_eV": 0.0, "absorption_of_a_small_sphere_in_water_um2_per_um3": {"400 to 700 nm": 17, "700 to 1350 nm": 4.0}, "mean_interband_ε2_from_800_to_2500_nm": 29}, "structure": {"cell": {"a": 4.439, "b": 13.298, "c": 3.434}, "sites": [["Sc", "4i", 0, 0.3314, 0], ["Hf", "2a", 0, 0, 0], ["Ir", "2c", 0.5, 0, 0.5], ["Ir", "4j", 0, 0.1644, 0.5]], "relaxed_in": "r²SCAN", "starting_structure": "a calculated one from the Alexandria database"}, "ground_state": {"method": "r²SCAN", "program": "dft", "energy_above_hull_meV_per_atom": 11, "magnetic_order": "none"}, "notes_on_the_results": {"notes": ["The free electrons' plasma energy is 5.17 eV (3.3 along a, 3.1 along b and 7.7 along c). The plasmon is given for light polarised along c, where the crystal conducts best. That polarisation's ε₁ first rises through zero at 2.34 eV, but with an ε₂ of 5.4 that is too damped to count as a plasmon. The lowest zero that is sharp, or has little loss, is the plasmon at 13.44 eV.", "Up to 8 eV, the mean ε₂ of the transitions between bands has local peaks of 31 at 1.4 eV and 19 at 4.5 eV. For light polarised along c, the ε₂ of the transitions between bands is already over 1 at 0.3 eV, the lowest energy that is looked at, so no onset is given. A clear window, in which it stays under 1 just above the plasmon, is looked for only where the plasmon lies under 5 eV.", "At 633 nm, depending on the polarisation, it reflects 56% along a, 56% along b and 61% along c, a contrast of 5 points.", "Between 0.5 and 5 eV, a small sphere of it in water absorbs with its most prominent peak at 2.14 eV, where its cross-section for each volume is 22 μm² per μm³ and ε is −2.5 + 5.6i for the polarisation that absorbs most. By 5 eV that cross-section has risen further, to 32. The sphere's plasmon needs ε₁ near −3.5 and a small ε₂.", "From 0.42 eV to 1.58 eV, ε₁ is negative for one polarisation and positive for another, and that is the widest of several such stretches. But to count as hyperbolic it has to be larger in size than ε₂ in both, and no such range is 0.05 eV wide. Within that stretch it comes nearest at 1.20 eV, where ε is 13 + 36i along a, 14 + 36i along b and −25 + 13i along c."]}, "run_times": {"this_property": ["r²SCAN single point with independent-particle optics (6 atoms, 560 k-points, 140-point k-mesh for the optics, 114 bands, k·p interpolation between the k-points): 84 s on 4 vCPUs (AMD EPYC)."]}}